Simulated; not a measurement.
{"step": "TiF4* + SiH3* → TiF3* + SiH3F*", "face": "C54-TiSi₂(131)", "about": "Part of a network of reactions for the thermal atomic layer deposition of TiSi2 on itself. The slab was cut from the crystal at rev-vdW-DF2's lattice (a = 4.805, b = 8.267, c = 8.541 Å), and is 7.5 Å thick, with its lowest 50% of atoms held and Si and Ti outermost. In rev-vdW-DF2 its surface energy is 10% above that of the lowest face that was tried, (111), at chemical potentials midway between those of the film's equilibria with its two neighbouring solids. In rev-vdW-DF2's tests of this slab with Cl, CO and an adatom, a finer k-mesh than the energies' moved an energy of adsorption by up to 0.01 eV (0.8%), a wider cell (where the site was the same) by 0.008 eV (0.5%), and more held layers by 0.01 eV (0.7%), where the percentages are of those energies' mean size. By rev-vdW-DF2's static energies this ending would take up more Si even at the film's Si-poor limit, so a lone fragment here binds to a face that would probably be partly covered. The film is taken to be this form of the crystal, though it may grow in another, or be amorphous.", "method": "Plane-wave PAW DFT in our DFT code. rev-vdW-DF2 made the structures and vibrations, from starts that learned potentials proposed, and r²SCAN+rVV10, optB88-vdW and RPBE are single points on those structures. optB88-vdW is close kin to rev-vdW-DF2, so their agreement shows little, and RPBE has no dispersion, so it binds large fragments too weakly. A star marks what is adsorbed. Each fragment is alone in its cell on a clean face, where a film that grows is crowded and rough. Energies are electronic, with no zero-point energy unless they say so. The slab is Ti24Si48, with its lowest 36 atoms held, in a cell of 1.11 nm² by 25 Å, with a dipole correction. Its k-mesh is 2×2 shifted for structures and 3×3 shifted for energies, which are extrapolated from a Gaussian smearing of 0.2 eV. Each energy had a search for lower electronic states. rev-vdW-DF2's also tested for a magnet, and the other methods have spin only where it found one. Wavenumbers are with the slab held still, so by the reduced mass the stretch of a bond to one of its atoms is too low, by up to about half where that atom is much the lighter. Reactants and products are each at their lowest found, and apart, from runs that aren't among those timed here. For a metal complex that any cycle doses, a whole silane, H2, O2, O3 and N2O, that is only among the forms in which it lands from the gas. Atoms count as bonded within 1.22 times the sum of their covalent radii plus 0.1 Å, and hollows of different stacking aren't told apart.", "search": "The learned potential PET-MAD began 18 scans and 40 guesses with the bonds half made, and refined the lowest, which it also tried at 24 other places. Another learned potential climbed from 32 copies of the lowest tops. DFT tried 3 of the lowest paths, and a lower one may exist. Moves between sites and conformers are taken to be faster than the step. One calculator jumped between all these structures, which is the likely cause of any warning on its trajectory's energy.", "known_errors": ["Against 15 barriers of small molecules on Ru, Rh, Ir and NiAl, derived from measurements (three are those of functionals that match molecular beams, one of them RPBE), the mean absolute error was 0.41 eV (46% of the mean size) in rev-vdW-DF2, 0.50 (55%) in r²SCAN+rVV10, 0.35 (39%) in optB88-vdW and 0.16 (18%) in RPBE. On average rev-vdW-DF2 put the 7 from the gas 0.56 eV (77%) too low, the 5 splittings on the surface 0.29 eV (31%) too low and the 3 recombinations 0.28 eV (22%) too high. In rev-vdW-DF2, 29 differences between them of over 0.2 eV (0.87 on average) were 58% off, and 86% had the right sign. So rev-vdW-DF2 missed our pass mark (0.2 eV and 25%, with differences under 50% off and 85% right in sign). RPBE met it. Trends between faces are barely tested. No measured case had a halogen, a precursor or a large ligand, or was on Mo or a silicide.", "In all 26 whole reactions that were checked against tabulated enthalpies (of metal halides, carbonyls and RuO₄), all four methods put the way from the gaseous precursor to the film too far uphill, by a mean 1.6 to 1.9 eV a molecule (47% to 57% of the mean size). Their spread doesn't show this error, and how it's shared among the steps is unknown.", "A random 162 steps were searched again on PET-MAD alone, about three times as hard and from another seed. In rev-vdW-DF2 its top was over 0.1 eV lower (about 14% of a typical barrier) in 24, and that much higher in 11. Only 10 of the lower ones were converged saddles that lead to the products, and those were at most 0.5 eV lower.", "As a test of the program alone, VASP made r²SCAN+rVV10 single points on the same structures for 1099 steps of smaller fragments without spin. Its barriers differed from our DFT code's by a mean 0.004 eV (0.6% of their mean size), and by at most 0.03."], "outcome": "The top is a saddle that was converged on DFT's forces, with a negative curvature along its mode. DFT relaxations from its two sides gave the structures before and after it. Those could stop at 0.05 eV/Å, so either may be a shelf and no true minimum.", "top_above_the_reactants_eV": {"rev-vdW-DF2": 1.11, "r²SCAN+rVV10": 1.28, "optB88-vdW": 1.04, "RPBE": 1.14, "range": "0.24 eV, 21% of their mean size (0.24 eV without RPBE)"}, "reaction_energy_eV": {"rev-vdW-DF2": 0.17, "r²SCAN+rVV10": 0.23, "optB88-vdW": 0.16, "RPBE": 0.17, "range": "0.07 eV, 38% of their mean size (0.07 eV without RPBE)", "signs": "agree"}, "rates": {"about": "By transition-state theory, at kT/h over the highest in free energy of the top and the two sides, with no tunnelling, diffusion or count of equivalent paths. Where two fragments meet, a constant is per site, and is to be multiplied by both coverages. The adsorbate's atoms vibrate harmonically on a rigid slab, with imaginary modes and those under 50 cm⁻¹ raised to that, which understates the entropy of what is loosely bound.", "°C": [200, 300, 400], "forward": {"rev-vdW-DF2_zero_point_change_to_the_top_eV": 0.04, "rev-vdW-DF2_prefactor_over_the_top_at_300_°C_per_s": "1.6e+13", "log10_rate_constant_per_s": {"rev-vdW-DF2": [0.9, 3.1, 4.6], "r²SCAN+rVV10": [-0.9, 1.6, 3.4], "optB88-vdW": [1.7, 3.7, 5.2], "RPBE": [0.6, 2.8, 4.4], "range": [2.6, 2.1, 1.8], "range_without_RPBE": [2.6, 2.1, 1.8]}}, "backward": {"rev-vdW-DF2_zero_point_change_to_the_top_eV": -0.01, "rev-vdW-DF2_prefactor_over_the_top_at_300_°C_per_s": "8.5e+12", "log10_rate_constant_per_s": {"rev-vdW-DF2": [2.9, 4.7, 5.9], "r²SCAN+rVV10": [1.7, 3.7, 5.1], "optB88-vdW": [3.6, 5.3, 6.5], "RPBE": [2.6, 4.4, 5.7], "range": [1.9, 1.6, 1.4], "range_without_RPBE": [1.9, 1.6, 1.4]}}}, "in_rev-vdW-DF2": {"apart": {"TiF4*": "Ti to 2 Si and 2 Ti; F to 1 Ti (×2)", "SiH3*": "Si to 3 Si and 2 Ti; H to 1 Ti (×2)", "TiF3*": "Ti to 3 Si and 2 Ti; F to 1 Ti (×2)", "SiH3F*": "Si to 1 Si and 2 Ti; H to 1 Ti (×2)"}, "along_the_path": {"before": {"eV_against_the_top_on_the_structures_mesh": -0.49, "parting_Ti1–F4_Å": 2.03, "forming_F4–Si6_Å": 3.35, "bonded": "Ti to 2 Si and 2 Ti; F to 1 Ti (×2); Si to 1 Si and 1 Ti; H to 1 Ti"}, "top": {"eV_against_the_top_on_the_structures_mesh": 0.0, "parting_Ti1–F4_Å": 3.41, "forming_F4–Si6_Å": 2.32, "bonded": "Ti to 3 Si and 2 Ti; F to 1 Ti (×2); Si to 1 Si and 1 Ti; H to 1 Ti"}, "after": {"eV_against_the_top_on_the_structures_mesh": -0.34, "parting_Ti1–F4_Å": 4.04, "forming_F4–Si6_Å": 1.79, "bonded": "Ti to 3 Si and 2 Ti; F to 1 Ti (×3); Si to 1 Si and 1 Ti; H to 1 Ti"}}, "at_the_top": {"bonds_to_the_slab_Å": {"Ti1–Si(s)": [2.68, 2.82, 2.95], "Ti1–Ti(s)": [2.97, 3.3], "F4–Ti(s)": [1.87], "F5–Ti(s)": [1.98], "Si6–Si(s)": [2.49], "Si6–Ti(s)": [2.69], "H9–Ti(s)": [1.9]}, "own_bonds_Å": {"Ti1–F2": 1.78, "Ti1–F3": 1.8, "Ti1–F5": 1.95, "Si6–H7": 1.48, "Si6–H8": 1.49, "Si6–H9": 1.61}, "bader_charge_e": -0.8, "bader_charges_e": {"Ti1": 1.88, "F2": -0.62, "F3": -0.64, "F4": -0.71, "F5": -0.71, "Si6": 1.91, "H7": -0.62, "H8": -0.62, "H9": -0.66}, "work_function_eV": {"clean": 4.38, "with_it": 5.22}, "d_band_centre_of_the_bonded_atoms_when_clean_eV": 0.95, "largest_move_of_a_slab_atom_Å": 0.21, "wavenumbers_cm-1": "88i 60 81 95 106 119 131 136 153 169 216 229 267 364 447 456 460 463 642 696 706 829 883 1261 1601 2147 2186", "structure_Å": "Ti1 0.00 0.00 1.81; F2 -1.07 0.91 2.91; F3 0.32 -1.67 2.41; F4 -1.96 -2.79 1.89; F5 1.84 0.64 1.99; Si6 -3.68 -4.34 1.79; H7 -4.34 -3.24 2.53; H8 -2.70 -5.11 2.60; H9 -4.90 -5.38 1.79; Si(s) 0.76 -1.22 -0.61; Si(s) -1.94 -0.02 -0.41; Si(s) -0.31 1.86 -0.09; Ti(s) 2.27 0.76 0.06; Ti(s) -1.38 -2.48 0.14; Si(s) -2.87 -4.50 -0.57; Ti(s) -5.05 -5.73 -0.07"}}, "run_times": ["a search for a fragment's poses with the learned potential PET-MAD (77 atoms): 715 s on 16 vCPUs (AMD EPYC).", "a search for a step's saddles with the learned potential PET-MAD (81 atoms): 2,233 s on 16 vCPUs (AMD EPYC).", "rev-vdW-DF2 search for a saddle and its ends in our DFT code, with the learned potential PET-MAD choosing the steps, 2 runs (81 atoms): 328 to 1,458 s each on 16 vCPUs (AMD EPYC).", "rev-vdW-DF2 relaxation of a slab in our DFT code (72 atoms): 31 s on 16 vCPUs (AMD EPYC).", "rev-vdW-DF2 single point on a slab in our DFT code, with a search for lower electronic states, 3 runs (72 to 81 atoms): 14 to 344 s each on 16 vCPUs (AMD EPYC, Intel Xeon).", "r²SCAN+rVV10 single point on a slab in our DFT code, with a search for lower electronic states, 2 runs (72 to 81 atoms): 104 to 122 s each on 16 vCPUs (AMD EPYC, Intel Xeon).", "optB88-vdW single point on a slab in our DFT code, with a search for lower electronic states, 2 runs (72 to 81 atoms): 24 to 31 s each on 16 vCPUs (AMD EPYC).", "RPBE single point on a slab in our DFT code, with a search for lower electronic states, 2 runs (72 to 81 atoms): 37 to 40 s each on 16 vCPUs (Intel Xeon).", "searches for saddles and their ends with a learned potential, and not DFT (81 atoms): 16 s on one shared H100.", "rev-vdW-DF2 force constants of an adsorbate by finite differences in our DFT code, 2 runs (81 atoms): 397 to 957 s each on 16 vCPUs (Intel Xeon)."]}